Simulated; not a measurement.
{"formula": "RbAu3Se2", "space_group": "P-3m1", "property": "electric field gradients and quadrupole couplings", "method": {"name": "r²SCAN+rVV10", "program": "dft", "known_error": "These runs use's own PAW data, which differ from the ground state's."}, "notes": ["The gradients are for atoms at rest. Vzz is the tensor's principal value of largest size. A coupling is the size of eQVzz/h, for the isotope's tabulated quadrupole moment Q (Stone, IAEA, INDC(NDS)-0833, 2021).", "Spin–orbit coupling is left out, which can move the gradients at and beside Au. In our tests it moved some heavy elements' by next to nothing, and Bi's in Bi₂Se₃ by over half.", "The remaining notes are on the crystal's structure and ground state.", "The gap in r²SCAN+rVV10 is typically 20 to 30% too narrow, by our tests.", "With spin–orbit coupling a gap in r²SCAN+rVV10 is usually too narrow, so it needn't be nearer the real one than the gap without."], "structure": {"cell": {"a": 6.076, "c": 5.223}, "sites": [["Rb", "1a", 0, 0, 0], ["Au", "3f", 0.5, 0, 0.5], ["Se", "2d", "1/3", "2/3", 0.1691]], "relaxed_in": "r²SCAN+rVV10", "starting_structure": "a measured one from the Crystallography Open Database"}, "values": {"sites": {"Rb": {"Vzz_1e21_V_per_m2": 1.97, "asymmetry": 0.0, "isotope": "87Rb", "quadrupole_coupling_size_MHz": 6.37, "highest_NQR_line_MHz": 3.18}, "Au": {"Vzz_1e21_V_per_m2": -37.7, "asymmetry": 0.13, "Vzz_axis": "towards a neighbouring Se", "isotope": "197Au", "quadrupole_coupling_size_MHz": 499, "highest_NQR_line_MHz": 250}, "Se": {"Vzz_1e21_V_per_m2": 8.79, "asymmetry": 0.0}}}, "ground_state": {"method": "r²SCAN+rVV10", "program": "dft", "energy_above_hull_meV_per_atom": 24, "magnetic_order": "none"}, "notes_on_the_results": {"notes": ["Among the atoms of Au, Vzz lies along 3 different directions.", "By Löwdin's projections in the DFT code, Au's d orbitals hold 9.74 electrons, and dxy + dx²−y² − (dxz + dyz)/2 − dz² is +0.19, with z along the axis of Vzz. These counts move charge from anions to cations, so they compare only between sites with like neighbours, and to about 0.03 electron. A positive imbalance makes Vzz more positive, but uneven p orbitals, which aren't counted, often outweigh it.", "The gradient at Au is less sure than the known error says. Those of linear gold(I) were 11 to 38% too small, and those of square-planar gold(III) up to 1.9 mm/s off, most of all where the measured one is near zero."]}, "run_times": {"this_property": ["r²SCAN+rVV10 single point with electric field gradients (6 atoms, 252 k-points): 20 s on 4 vCPUs (Intel Xeon).", "r²SCAN+rVV10 single point (6 atoms, 252 k-points): 20 s on 4 vCPUs (AMD EPYC).", "Together these used 2.7 vCPU-minutes."]}}